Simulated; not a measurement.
{"formula": "MoSe2", "space_group": "P6_3/mmc", "property": "point defect", "of": {"defect": "O on Se's site"}, "method": {"name": "r²SCAN+rVV10 supercell at one k-point, searched from several starting structures in PBEsol, corrected for its size, and set against HSE06's band edges, with the energies of the states that are stable or nearly so from a larger supercell of 114 atoms", "program": "VASP 6.6.1, with our DFT code for the band edges and the permittivity, and pydefect 0.10.1 for the correction", "known_error": "This sort of defect wasn't checked systematically, but donors' levels deeper than 0.1 eV were 0.4 eV from measured ones on average, and anion vacancies' 0.6 eV; formation energies were 0.5 eV off for Schottky and Frenkel pairs, nearly all in halides, and a like calculation of neutral oxygen vacancies was 0.8 eV off; those tests had no larger supercell."}, "notes": ["Charges from +2 to −2 were calculated, in a supercell of 54 atoms whose images lie 9.9 Å apart. There, at one mean-value k-point, away from Γ, VASP relaxed 14 defect structures with PBEsol, and then, with r²SCAN+rVV10, the best at each charge that the defect held. A relaxation stops, often at its first step in the second functional, once it is predicted to gain under 4 meV more in the first or 8 meV in the second, and that gain is counted. One that runs out of steps may have up to 50 meV left. The size correction (after Kumagai and Oba) uses a static permittivity of 6.8 to 16.4 by axis.", "O₂ is taken as no richer than at 1000 K and 1 bar, and all else is at 0 K.", "An electron that might trap itself beside it wasn't sought. Only the nearest neighbours are listed, so longer bonds may be left out."], "caution": "The crystal's structure or ground state is in some doubt; see the notes after the results.", "structure": {"cell": {"a": 3.305, "c": 13.092}, "sites": [["Mo", "2c", "1/3", "2/3", 0.25], ["Se", "4f", "1/3", "2/3", 0.6234]], "relaxed_in": "r²SCAN+rVV10", "starting_structure": "a calculated one from the Materials Project"}, "values": {"host_band_gap_eV": 1.39, "stable_charges": [0], "transition_levels": [], "formation_energy_with_fermi_level_at_valence_band_top_eV": {"0": 0.61}, "formation_energy_with_fermi_level_in_mid_gap_eV": 0.61, "growth_for_these_energies": {"favours_the_defect": "most", "chemical_potentials_from_elements_at_0_K_eV": {"O": -3.23, "Se": -1.13}, "in_equilibrium_with": ["solid MoO₂ from the Materials Project"]}}, "ground_state": {"method": "r²SCAN+rVV10", "program": "our DFT code", "energy_above_hull_meV_per_atom": 0, "magnetic_order": "none"}, "notes_on_the_results": {"notes": ["Aligned by the mean electrostatic potential, HSE06's valence-band top lies 0.22 eV below r²SCAN+rVV10's, and its conduction-band bottom 0.20 eV above r²SCAN+rVV10's, whose gap is 0.98 eV with the supercell's settings. Unless it is said below, a deep level stays put while those edges move, so its depth changes by that edge's shift.", "With r²SCAN+rVV10, VASP also relaxed the states that are stable or nearly so in a larger supercell, of 114 atoms whose images lie 14.4 Å apart, and corrected them likewise. That changed their energies by −0.05 eV at 0. The results include those changes, while the structures and any other state's energy are the first cell's. Counting from the valence-band top, the first cell alone gave no level in the gap.", "The defect is neutral at every Fermi level, with no level in the gap.", "At a charge of 0, it has 3 Mo at 2.07 Å, where Se had 3 Mo at 2.53 Å, and lies 0.6 Å off the site.", "The remaining notes are on the crystal's structure and ground state.", "At its size, the gap in r²SCAN+rVV10 is typically 20 to 40% too narrow, by our tests, and can be under half the real one."]}, "run_times": {"this_property": ["Our DFT code, r²SCAN single point, 2 runs (6 atoms): 9 s (98 k-points) and 13 s (363 k-points) on 4 vCPUs (Intel Xeon).", "Our DFT code, r²SCAN single point with band energies, 3 runs (6 atoms): from 6 s (243 k-points, bands at 4 k-points) to 12 s (98 k-points, bands at 18 k-points) on 4 vCPUs, summing to 26 s.", "Our DFT code, HSE06 single point with band energies (6 atoms, 128 k-points, bands at 3 k-points): 28 s on 16 vCPUs (AMD EPYC).", "Our DFT code, r²SCAN DFPT Γ-point phonons, permittivity and Born charges with their ground state (6 atoms, 300 k-points, 300-point k-mesh for the density and further k-points of its own for the field's response): 25 s on 16 vCPUs (AMD EPYC).", "pydefect, finite-size charge corrections, 13 runs: 2 s each on 4 vCPUs (AMD EPYC), summing to 26 s.", "Its runs, timed or not, include those on the perfect crystal, and any on an element, but not those behind its hull of competing phases."]}}